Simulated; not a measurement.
{"material": "amorphous Al₆₈Hf₁₉Si₁₃ oxide", "family": "amorphous high-κ oxides", "design": {"base": "Al", "second": "Hf", "second_percent": 19, "third": "Si", "third_percent": 13, "fourth": null, "fourth_percent": 0, "nitrogen": 0}, "nominal_atomic_percent": {"Al": 25.56, "Hf": 7.14, "O": 62.41, "Si": 4.89}, "method": "The learned potential PET-MAD-S 1.6 cooled 6 melts of about 102 atoms (starting temperature 2900 to 3600 K) at 63 to 79 K/ps, with its pressure corrected to DFT's, to 45% of their starting temperature, and then to 300 K in a few ps. r²SCAN+rVV10 then relaxed each glass's atoms and volume at 0 K. Springs kept the hot anions from pairing. So fast a quench leaves more disorder than a real glass has, and the composition may really crystallise or unmix. VASP then calculated the cells in r²SCAN+rVV10 at one k-point, without spin. A cell counts as relaxed if no force is over 0.15 eV/Å. A learned potential proposes how the ions follow a strain or a field, and directions in which it slides are pinned. That can leave one cell's modulus a fifth too high. The moduli are Voigt's averages, an upper bound. Neighbours are counted within 1.32 times the cation's usual distance to its three nearest anions, and their means are over the cations. The mean bond length averages each kind of bond's median. The formation energy is from the elements' crystals and molecules, whose runs had their own cutoff and k-meshes, with no correction. The electrons' responses are plain r²SCAN's. The spectrum is of independent electrons on a finer mesh, with the empty bands raised by HSE06's shift. Tauc's line is fitted where α is 30,000 to 200,000 per cm, and no gap is given where it ends well below the cells' lowest transitions. The index is at 633 nm, from ε∞ in a finite field, with that spectrum's dispersion.", "check_against_measurements": {"summary": "Against measurements on dense films and bulk glasses of oxides and oxynitrides, this method's mean error, and its root-mean-square error in a change, were: density 1% low and 5% (45 cases); Young's modulus 18% low and 21% (29 cases); index 1% high and 3% (34 cases); dielectric constant κ 3% low and 37% (76 cases); Tauc gap 13% low and 23% (31 cases, and 1 with no value). Over amorphous materials of all sorts, they were 1% high and 2% for 50 bond lengths, and 1% high and 13% for 53 coordination numbers. No formation energy or thermal conductivity was compared.", "properties": {"density": {"bar": "met", "least_change_taken_as_resolved": "12%"}, "Young's modulus": {"bar": "missed, with an error in a change of 21% (23% among films), against a bar of 11% and 64% for predicting no change", "least_change_taken_as_resolved": "26%"}, "refractive index": {"bar": "missed, with an error in a change of 4.1% among films, against a bar of 3.5% and 19% for predicting no change", "least_change_taken_as_resolved": "7%"}, "dielectric constant κ": {"bar": "missed, with an error in a change of 37% (45% among films), against a bar of 15% and 90% for predicting no change", "least_change_taken_as_resolved": "57%"}, "Tauc gap": {"bar": "missed, with an error in a change of 23%, against a bar of 9% and 39% for predicting no change", "least_change_taken_as_resolved": "26%"}, "mean bond length": {"bar": "missed, with an error in a change of 2.7% among films, against a bar of 2% and 22% for predicting no change", "least_change_taken_as_resolved": "4%"}, "mean coordination number": {"bar": "missed, with an error in a change of 13% (15% among films), against a bar of 10% and 69% for predicting no change", "least_change_taken_as_resolved": "17%"}}}, "density_g_per_cm3": {"mean": 4.392, "standard_error": 0.063, "cells": 6}, "youngs_modulus_gpa": {"mean": 131.504, "standard_error": 4.677, "cells": 6}, "refractive_index": {"mean": 1.73, "standard_error": 0.012, "cells": 4}, "static_dielectric_constant": {"mean": 9.362, "standard_error": 0.499, "cells": 4}, "tauc_gap_ev": {"mean": 5.982, "standard_error": 0.046, "cells": 4}, "mean_coordination": {"mean": 4.716, "standard_error": 0.052, "cells": 6}, "mean_bond_length_angstrom": {"mean": 1.856, "standard_error": 0.005, "cells": 6}, "formation_energy_ev_per_atom": {"mean": -3.264, "standard_error": 0.007, "cells": 6}, "reuss_lower_bound_on_youngs_modulus_gpa": 122.643, "neighbours": {"Al": {"O": {"number": 4.455, "median_distance_angstrom": 1.802}}, "Hf": {"O": {"number": 6.14, "median_distance_angstrom": 2.104}}, "O": {"Al": {"number": 1.829, "median_distance_angstrom": 1.802}, "Hf": {"number": 0.695, "median_distance_angstrom": 2.104}, "Si": {"number": 0.318, "median_distance_angstrom": 1.627}}, "Si": {"O": {"number": 4.033, "median_distance_angstrom": 1.627}}}, "spectrum": {"note": "Near and below the gap it includes the defect states that so fast a quench leaves.", "photon_energy_ev": [5.0, 5.5, 6.0, 6.5, 7.0, 7.5, 8.0, 8.5, 9.0], "epsilon_2": [0.001, 0.007, 0.037, 0.163, 0.496, 1.014, 1.586, 2.086, 2.208]}, "notes_on_the_results": {"remarks": ["HSE06's highest filled and lowest empty levels at Γ, which may be a defect's, lie 5.31, 5.08, 5.58, 5.40 eV apart in the cells. It puts the six levels on each side of the gap 1.19 eV further apart, on average, than r²SCAN does.", "Tauc's line is fitted to the cells' mean r²SCAN spectrum of independent electrons, raised by that much, where α is 30,000 to 200,000 cm⁻¹. α first reaches 10,000 cm⁻¹ at 6.20 eV and 100,000 cm⁻¹ at 7.15 eV.", "The cells' own indices are 1.701, 1.731, 1.728, 1.758, and those cells' mean density is 4.388 g/cm³."]}, "run_times": ["melt and quench on the learned potential PET-MAD-S 1.6 (with VASP's single points, to correct its pressure), 6 runs (101 to 104 atoms): 3,765 to 6,571 s each on 4 vCPUs (AMD EPYC, Intel Xeon).", "r²SCAN+rVV10 relaxation in VASP, 6 runs (101 to 104 atoms): 248 to 556 s each on 16 vCPUs (AMD EPYC).", "r²SCAN response to a field in VASP, 4 runs (101 to 104 atoms): 737 to 932 s each on 16 vCPUs (AMD EPYC, Intel Xeon).", "r²SCAN+rVV10 force constants in VASP, 4 runs (101 to 104 atoms): 593 to 834 s each on 16 vCPUs (AMD EPYC).", "r²SCAN+rVV10 elastic constants in VASP, 6 runs (101 to 104 atoms): 801 to 1,403 s each on 16 vCPUs (AMD EPYC).", "HSE06 levels in VASP, 4 runs (101 to 104 atoms): 109 to 157 s each on 16 vCPUs (AMD EPYC).", "r²SCAN optical spectrum in VASP, 4 runs (101 to 104 atoms): 415 to 581 s each on 16 vCPUs (AMD EPYC)."]}